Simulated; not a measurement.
{"formula": "MgZr2Ir5B2", "space_group": "P4/mbm", "property": "electric field gradients and quadrupole couplings", "method": {"name": "r²SCAN", "program": "dft", "known_error": "These runs use's own PAW data, which differ from the ground state's."}, "notes": ["The gradients are for atoms at rest. Vzz is the tensor's principal value of largest size. A coupling is the size of eQVzz/h, for the isotope's tabulated quadrupole moment Q (Stone, IAEA, INDC(NDS)-0833, 2021). A site's number counts its element's sites in the structure's order.", "Spin–orbit coupling is left out, which can move the gradients at and beside Ir. In our tests it moved some heavy elements' by next to nothing, and Bi's in Bi₂Se₃ by over half."], "caution": "Some of these results are doubtful; see the notes after them.", "structure": {"cell": {"a": 9.427, "c": 3.128}, "sites": [["Mg", "2a", 0, 0, 0], ["Zr", "4g", 0.1772, 0.6772, 0], ["Ir", "2c", 0, 0.5, 0.5], ["Ir", "8j", 0.0701, 0.2208, 0.5], ["B", "4g", 0.3774, 0.8774, 0]], "relaxed_in": "r²SCAN", "starting_structure": "a calculated one from the Alexandria database"}, "values": {"sites": {"Mg": {"Vzz_1e21_V_per_m2": 0.25, "asymmetry": 0.0, "isotope": "25Mg", "quadrupole_coupling_size_MHz": 1.19, "highest_NQR_line_MHz": 0.357}, "Zr": {"Vzz_1e21_V_per_m2": 2.14, "asymmetry": 0.34, "isotope": "91Zr", "quadrupole_coupling_size_MHz": 9.13, "highest_NQR_line_MHz": 2.68}, "Ir1": {"Vzz_1e21_V_per_m2": 15.6, "asymmetry": 0.45, "Vzz_axis": "along c", "isotope": "191Ir", "quadrupole_coupling_size_MHz": 308, "highest_NQR_line_MHz": 159}, "Ir2": {"Vzz_1e21_V_per_m2": 10.7, "asymmetry": 0.44, "Vzz_axis": "along c", "isotope": "191Ir", "quadrupole_coupling_size_MHz": 210, "highest_NQR_line_MHz": 109}, "B": {"Vzz_1e21_V_per_m2": -0.27, "asymmetry": 0.88, "isotope": "11B", "quadrupole_coupling_size_MHz": 0.265, "highest_NQR_line_MHz": 0.149}}}, "ground_state": {"method": "r²SCAN", "program": "dft", "energy_above_hull_meV_per_atom": 34, "magnetic_order": "none"}, "notes_on_the_results": {"notes": ["By Löwdin's projections in the DFT code, Ir1's d orbitals hold 7.87 electrons, and dxy + dx²−y² − (dxz + dyz)/2 − dz² is −0.04, with z along the axis of Vzz; Ir2's d orbitals hold 8.03 electrons, and dxy + dx²−y² − (dxz + dyz)/2 − dz² is +0.01, with z along the axis of Vzz. These counts move charge from anions to cations, so they compare only between sites with like neighbours, and to about 0.03 electron. A positive imbalance makes Vzz more positive, but uneven p orbitals, which aren't counted, often outweigh it.", "The gradient at Ir1 and Ir2 is less sure than the known error says.", "At Mg, Zr and B, a coarser mesh of k-points may change the gradient by up to a quarter, or by 0.04 × 10²¹ V/m² where it is small.", "Where the asymmetry is near 1, Vzz's sign and axis say little."]}, "run_times": {"this_property": ["r²SCAN single point with electric field gradients (20 atoms, 650 k-points): 3.2 min on 4 vCPUs (Intel Xeon).", "r²SCAN single point with electric field gradients on a coarser k-mesh as a check (20 atoms, 324 k-points): 2.4 min on 4 vCPUs (Intel Xeon).", "r²SCAN single point (20 atoms, 324 k-points): 32 s on 16 vCPUs (Intel Xeon).", "Together these used 31 vCPU-minutes."]}}